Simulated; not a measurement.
{"material": "amorphous Zr₀.₆Si₀.₄O₂ on monolayer WSe₂", "family": "amorphous insulators on monolayer channels", "design": {"channel": "WSe2", "host": "Zr", "guest": "Si", "share": 0.4, "nitrogen": 0}, "what": "one periodic stack of amorphous Zr₀.₆Si₀.₄O₂ and monolayer WSe₂, with two interfaces", "formula": "W12Zr25H8O88Se24Si17", "method": "A stack is periodic, with one perfect trigonal prismatic sheet of 12 formula units between the two faces of a film of the insulator. The film was melted and quenched alone by the learned potential PET-MAD, with every mass set to 25 u, and four hydrogens on each face, which extra anions balance (two H₂O in an oxide). Restraints kept it within 21 Å, the anions apart, and each hydrogen on an anion near its face. That potential, with D3's dispersion, laid the sheet on the film and set the stack's height. Then r²SCAN+rVV10 relaxed its atoms for up to about eight steps at Γ, and r²SCAN at one other k-point lined up the sheet and the film's middle by the potentials at their atoms. The insulator's edges are medians over 6 cells of the glass alone, which PET-MAD quenched and r²SCAN relaxed. They are from PBE0 with 1/ε∞ of exact exchange, in one snapshot of PET-MAD's zero-point and 300 K vibrations. The sheet is cut from the 2H crystal, as r²SCAN+rVV10 relaxes that. Its edges are the free sheet's in HSE06, each moved as spin–orbit coupling moves r²SCAN's. The code is our DFT code, but for the crystal, the spin–orbit shifts and the glass's ε∞, which are VASP's.", "check_against_measurements": {"summary": "This method failed its check, against 20 barriers for holes by photoemission on MoS₂ and WS₂ of one or more layers. A change of insulator was 1.31 eV off (root mean square), where 0.5 was allowed and predicting no change gives 1.28. The values were 1.0 eV off, and the worst, one each of TiO₂ and ZnO, 2.5 eV. Three changes of channel on silica were 0.95 eV off, against 0.57. Six conduction edges by internal photoemission were from 0.4 eV too low to 1.4 eV too high. These figures are from before hydrogen was tethered to the anions in the melt. The channel's gap, which the barrier for electrons subtracts, is unchecked, as are the density, the permittivity and the bonds.", "properties": {}}, "caveats": ["The barriers rest on the dipoles of the film's faces, which the potential and the assumed amount of hydrogen set, and the standard errors leave that out. The potential feels no long-range field, and nothing keeps a film unpolarised. So a stack's barriers are for the film's middle, between faces whose own can differ by 2 eV. An insulator that is grown on a sheet may meet it quite differently, and its screening of the sheet's gap isn't included.", "A stack has a gap if r²SCAN gives it over 0.3 eV at its one k-point. The others are averaged in, and the mean is unsound if they are the majority.", "By our own rule, a cell is partly crystallised if its cations' strongest Bragg peak is over half a perfect crystal's. Glassy ones have 0.15 to 0.4 of it, and some lie between.", "The hybrid's gaps of these glasses can miss those of real films by about 2 eV either way. Silica's is 9.9 eV against a measured 8.9 (Afanas'ev and Stesmans, 2000).", "The quick quench leaves defects in some films, such as molecules of water, or silicon with under four anions."], "this_stack": {"electron_barrier_ev": 1.526, "hole_barrier_ev": 3.44, "r2scan_gap_at_one_k_point_ev": 2.293}, "mean_of_all_stacks": {"electron_barrier_ev": 1.179, "hole_barrier_ev": 3.785, "percent_with_a_gap": 100.0}, "partly_crystallised": false, "strongest_bragg_peak_of_the_cations": 0.266, "closest_pair_across_without_hydrogen": {"atoms": "Se–O", "angstrom": 2.97}, "hydrogens_on_no_anion": 0, "oxygens_with_two_or_more_hydrogens": 1, "silicons_with_under_four_anions": 0, "quench_ps": 13.8, "structure_from_learned_potential": {"lattice_angstrom": [[11.424, 0.0, 0.0], [-5.712, 9.894, 0.0], [0.0, 0.0, 27.318]], "sites_fractional": [["W", 0.1603, 0.6649, 0.0658], ["Se", 0.8259, 0.33, 0.006], ["Se", 0.8259, 0.3317, 0.1272], ["W", 0.3258, 0.9984, 0.0665], ["Se", 0.9931, 0.6639, 0.0048], ["Se", 0.9935, 0.6654, 0.1262], ["W", 0.1593, 0.1652, 0.0663], ["Se", 0.826, 0.8315, 0.0049], ["Se", 0.8264, 0.8308, 0.1245], ["W", 0.3255, 0.4981, 0.0662], ["Se", 0.9933, 0.1657, 0.0051], ["Se", 0.992, 0.1638, 0.1273], ["W", 0.4922, 0.8311, 0.066], ["Se", 0.1593, 0.4976, 0.0052], ["Se", 0.1596, 0.4988, 0.1273], ["W", 0.4912, 0.3311, 0.0665], ["Se", 0.1606, 0.9994, 0.005], ["Se", 0.1586, 0.9978, 0.127], ["W", 0.6575, 0.6634, 0.0654], ["Se", 0.3257, 0.3315, 0.0053], ["Se", 0.3253, 0.3317, 0.1274], ["W", 0.8261, 0.9994, 0.0656], ["Se", 0.4916, 0.6645, 0.0049], ["Se", 0.493, 0.6649, 0.1268], ["W", 0.6586, 0.1643, 0.0666], ["Se", 0.3268, 0.8328, 0.0051], ["Se", 0.326, 0.8315, 0.1271], ["W", 0.8264, 0.4978, 0.0661], ["Se", 0.4924, 0.1655, 0.0064], ["Se", 0.4922, 0.1651, 0.1276], ["W", 0.9946, 0.8318, 0.0653], ["Se", 0.6587, 0.4964, 0.0052], ["Se", 0.6588, 0.4979, 0.1263], ["W", 0.9934, 0.3315, 0.0665], ["Se", 0.6587, 0.9985, 0.0053], ["Se", 0.6593, 0.9974, 0.1269], ["O", 0.9962, 0.6243, 0.3862], ["O", 0.7698, 0.213, 0.6021], ["Zr", 0.1902, 0.8647, 0.5149], ["Zr", 0.3197, 0.2747, 0.7581], ["O", 0.4926, 0.872, 0.7163], ["Si", 0.6428, 0.2863, 0.3709], ["Si", 0.9233, 0.7064, 0.3703], ["O", 0.1755, 0.4953, 0.426], ["O", 0.938, 0.2096, 0.6736], ["Si", 0.1008, 0.269, 0.6622], ["O", 0.1681, 0.4148, 0.6351], ["O", 0.9975, 0.6464, 0.742], ["O", 0.9766, 0.3545, 0.3573], ["O", 0.9554, 0.0055, 0.4415], ["O", 0.563, 0.3589, 0.3532], ["Si", 0.6774, 0.6001, 0.566], ["O", 0.0296, 0.8665, 0.3762], ["Zr", 0.0219, 0.1619, 0.4914], ["O", 0.1857, 0.7091, 0.6772], ["O", 0.5561, 0.6102, 0.593], ["Zr", 0.2263, 0.1169, 0.603], ["Zr", 0.349, 0.4866, 0.5857], ["O", 0.7246, 0.2758, 0.323], ["O", 0.2174, 0.6326, 0.7655], ["O", 0.9809, 0.241, 0.5518], ["O", 0.6413, 0.7766, 0.408], ["O", 0.6352, 0.557, 0.5088], ["O", 0.199, 0.5255, 0.5483], ["Zr", 0.2834, 0.6196, 0.486], ["O", 0.1132, 0.0798, 0.2613], ["O", 0.778, 0.6741, 0.755], ["Zr", 0.84, 0.216, 0.7374], ["Zr", 0.8004, 0.9577, 0.3968], ["O", 0.5206, 0.0132, 0.4975], ["O", 0.9203, 0.2611, 0.46], ["O", 0.0189, 0.4605, 0.8471], ["O", 0.7885, 0.3419, 0.7043], ["O", 0.5612, 0.1001, 0.91], ["Zr", 0.4538, 0.4057, 0.3107], ["O", 0.8758, 0.1819, 0.2834], ["Zr", 0.7474, 0.3865, 0.6374], ["O", 0.814, 0.6609, 0.2182], ["O", 0.9848, 0.517, 0.4934], ["O", 0.7304, 0.9251, 0.6433], ["O", 0.8766, 0.679, 0.3133], ["O", 0.3694, 0.6596, 0.6236], ["O", 0.4818, 0.7591, 0.4997], ["O", 0.2679, 0.0245, 0.6539], ["Si", 0.1722, 0.9349, 0.796], ["O", 0.0215, 0.127, 0.3547], ["O", 0.3781, 0.2576, 0.261], ["O", 0.9497, 0.4792, 0.6052], ["O", 0.204, 0.0857, 0.7825], ["Zr", 0.8522, 0.0789, 0.6029], ["Zr", 0.1571, 0.4608, 0.8008], ["Zr", 0.6919, 0.1651, 0.451], ["Si", 0.1614, 0.7154, 0.7343], ["O", 0.265, 0.1299, 0.3416], ["O", 0.3754, 0.4845, 0.5069], ["O", 0.2015, 0.7625, 0.5704], ["O", 0.1974, 0.1793, 0.5244], ["O", 0.508, 0.9611, 0.8106], ["O", 0.293, 0.4104, 0.3341], ["Si", 0.9474, 0.8668, 0.544], ["O", 0.6807, 0.4801, 0.6906], ["O", 0.4487, 0.3053, 0.4828], ["O", 0.0856, 0.9274, 0.5761], ["O", 0.4405, 0.2149, 0.7175], ["O", 0.5789, 0.6592, 0.699], ["O", 0.0103, 0.8284, 0.8022], ["O", 0.4893, 0.959, 0.6233], ["Zr", 0.9101, 0.3669, 0.5417], ["Zr", 0.453, 0.0734, 0.8506], ["Zr", 0.5746, 0.1022, 0.5711], ["O", 0.0005, 0.8187, 0.497], ["O", 0.7781, 0.3743, 0.8897], ["O", 0.5327, 0.452, 0.7603], ["O", 0.355, 0.0874, 0.5447], ["Si", 0.3209, 0.1653, 0.5], ["Zr", 0.9392, 0.0488, 0.2864], ["O", 0.3435, 0.3197, 0.6047], ["Si", 0.5892, 0.9156, 0.5033], ["O", 0.556, 0.2127, 0.6295], ["O", 0.0228, 0.318, 0.763], ["O", 0.8138, 0.746, 0.5684], ["O", 0.2018, 0.2731, 0.7046], ["Zr", 0.1654, 0.6139, 0.6146], ["O", 0.1729, 0.2395, 0.4336], ["O", 0.2516, 0.9441, 0.8463], ["Si", 0.6397, 0.5742, 0.724], ["O", 0.7656, 0.3605, 0.4129], ["Si", 0.8368, 0.2317, 0.3329], ["O", 0.2799, 0.3859, 0.807], ["Si", 0.2615, 0.113, 0.2816], ["O", 0.2373, 0.7586, 0.4702], ["Si", 0.5816, 0.9798, 0.7593], ["Si", 0.4936, 0.4659, 0.4813], ["O", 0.7699, 0.1123, 0.3751], ["Zr", 0.6211, 0.3194, 0.7511], ["O", 0.8542, 0.5596, 0.8215], ["Zr", 0.5429, 0.7858, 0.6595], ["Si", 0.6363, 0.6383, 0.394], ["O", 0.2538, 0.047, 0.4584], ["O", 0.5063, 0.237, 0.8125], ["O", 0.7046, 0.9869, 0.4602], ["Zr", 0.9752, 0.471, 0.4244], ["O", 0.515, 0.5144, 0.4245], ["O", 0.714, 0.261, 0.5163], ["O", 0.9159, 0.9932, 0.5397], ["O", 0.5538, 0.1481, 0.4012], ["O", 0.5981, 0.6091, 0.3357], ["O", 0.0651, 0.1391, 0.625], ["O", 0.8106, 0.8922, 0.2363], ["O", 0.5968, 0.12, 0.7334], ["O", 0.2935, 0.9953, 0.2646], ["O", 0.2296, 0.8752, 0.752], ["O", 0.7825, 0.3089, 0.798], ["O", 0.6707, 0.9811, 0.5545], ["O", 0.5576, 0.5382, 0.2508], ["Si", 0.9085, 0.6792, 0.7801], ["O", 0.7389, 0.0218, 0.7608], ["Zr", 0.7446, 0.709, 0.2782], ["Zr", 0.4372, 0.0492, 0.6773], ["O", 0.3439, 0.1818, 0.8945], ["O", 0.8068, 0.8861, 0.3267], ["Si", 0.8651, 0.427, 0.8384], ["Zr", 0.1389, 0.0522, 0.3991], ["O", 0.7861, 0.6583, 0.4028], ["O", 0.7081, 0.4882, 0.5884], ["Zr", 0.1434, 0.3379, 0.3791], ["H", 0.2433, 0.9102, 0.2812], ["H", 0.5653, 0.5012, 0.2201], ["H", 0.8357, 0.8819, 0.2033], ["H", 0.8801, 0.6338, 0.2235], ["H", 0.6456, 0.1851, 0.9116], ["H", 0.252, 0.1219, 0.8839], ["H", 0.3714, 0.2664, 0.8779], ["H", 0.7932, 0.4446, 0.9125]]}, "structure_after_r2scan": {"lattice_angstrom": [[11.424, 0.0, 0.0], [-5.712, 9.894, 0.0], [0.0, 0.0, 27.318]], "sites_fractional": [["W", 0.0818, 0.602, 0.0649], ["Se", 0.747, 0.2679, 0.0056], ["Se", 0.7473, 0.2695, 0.1271], ["W", 0.2467, 0.9361, 0.0663], ["Se", 0.914, 0.602, 0.0041], ["Se", 0.9159, 0.6025, 0.1253], ["W", 0.0807, 0.1023, 0.066], ["Se", 0.7467, 0.7694, 0.004], ["Se", 0.7464, 0.7689, 0.1255], ["W", 0.247, 0.4357, 0.0658], ["Se", 0.9145, 0.1032, 0.0047], ["Se", 0.9136, 0.1026, 0.1268], ["W", 0.4148, 0.7698, 0.0656], ["Se", 0.0808, 0.4348, 0.0041], ["Se", 0.0812, 0.4368, 0.1269], ["W", 0.4133, 0.2685, 0.0662], ["Se", 0.0815, 0.9368, 0.0045], ["Se", 0.0787, 0.9345, 0.1273], ["W", 0.58, 0.6018, 0.0651], ["Se", 0.2473, 0.2689, 0.005], ["Se", 0.2468, 0.2691, 0.1273], ["W", 0.7464, 0.9363, 0.0653], ["Se", 0.4134, 0.6023, 0.0044], ["Se", 0.4144, 0.6026, 0.1266], ["W", 0.5794, 0.1018, 0.0662], ["Se", 0.2484, 0.7708, 0.0045], ["Se", 0.2472, 0.7684, 0.1266], ["W", 0.7471, 0.4355, 0.0656], ["Se", 0.4127, 0.1018, 0.0053], ["Se", 0.4132, 0.1022, 0.1278], ["W", 0.914, 0.7694, 0.0651], ["Se", 0.5795, 0.434, 0.0044], ["Se", 0.581, 0.4363, 0.1268], ["W", 0.9149, 0.27, 0.066], ["Se", 0.5801, 0.937, 0.0043], ["Se", 0.5805, 0.9355, 0.1271], ["O", 0.0183, 0.641, 0.3868], ["O", 0.7913, 0.2281, 0.6024], ["Zr", 0.2116, 0.8772, 0.5152], ["Zr", 0.3438, 0.2915, 0.7602], ["O", 0.511, 0.895, 0.7185], ["Si", 0.6643, 0.3039, 0.3718], ["Si", 0.9402, 0.7189, 0.3712], ["O", 0.1949, 0.5082, 0.4269], ["O", 0.9604, 0.2278, 0.6742], ["Si", 0.124, 0.286, 0.6636], ["O", 0.1919, 0.4311, 0.6358], ["O", 0.0195, 0.6628, 0.7403], ["O", 0.9971, 0.3694, 0.3588], ["O", 0.9764, 0.0226, 0.4424], ["O", 0.5845, 0.3773, 0.3549], ["Si", 0.7011, 0.6104, 0.5638], ["O", 0.0418, 0.8801, 0.3778], ["Zr", 0.0431, 0.1774, 0.4927], ["O", 0.2125, 0.7237, 0.6775], ["O", 0.5774, 0.6136, 0.591], ["Zr", 0.2459, 0.13, 0.6037], ["Zr", 0.373, 0.5013, 0.5863], ["O", 0.7459, 0.2923, 0.3242], ["O", 0.2393, 0.6507, 0.7668], ["O", 0.0044, 0.2576, 0.5529], ["O", 0.6678, 0.7931, 0.4087], ["O", 0.6586, 0.5683, 0.5065], ["O", 0.2249, 0.5432, 0.5481], ["Zr", 0.3098, 0.6335, 0.4856], ["O", 0.1387, 0.0994, 0.2623], ["O", 0.8007, 0.6945, 0.7508], ["Zr", 0.8614, 0.2364, 0.7382], ["Zr", 0.8244, 0.974, 0.3961], ["O", 0.5406, 0.0238, 0.498], ["O", 0.9394, 0.2794, 0.4627], ["O", 0.0362, 0.4804, 0.8459], ["O", 0.8113, 0.3632, 0.7046], ["O", 0.5754, 0.14, 0.9097], ["Zr", 0.4769, 0.4246, 0.3108], ["O", 0.8963, 0.1971, 0.2846], ["Zr", 0.7704, 0.4012, 0.6368], ["O", 0.8344, 0.6717, 0.2191], ["O", 0.0013, 0.5328, 0.4944], ["O", 0.7505, 0.9445, 0.6449], ["O", 0.8929, 0.6923, 0.3144], ["O", 0.3944, 0.6758, 0.6227], ["O", 0.5079, 0.7726, 0.5], ["O", 0.2895, 0.0388, 0.6544], ["Si", 0.1903, 0.9492, 0.7955], ["O", 0.0408, 0.1405, 0.3555], ["O", 0.4043, 0.2733, 0.2631], ["O", 0.9738, 0.4915, 0.6053], ["O", 0.2233, 0.0998, 0.7811], ["Zr", 0.8758, 0.0969, 0.6048], ["Zr", 0.1791, 0.4794, 0.8026], ["Zr", 0.7114, 0.1777, 0.4508], ["Si", 0.1836, 0.7314, 0.7342], ["O", 0.2836, 0.1398, 0.3426], ["O", 0.397, 0.496, 0.5074], ["O", 0.2206, 0.7769, 0.5715], ["O", 0.2178, 0.1914, 0.5248], ["O", 0.5269, 0.991, 0.812], ["O", 0.3135, 0.4238, 0.3344], ["Si", 0.9687, 0.8817, 0.5439], ["O", 0.7005, 0.4984, 0.6879], ["O", 0.4684, 0.3175, 0.4821], ["O", 0.1049, 0.9405, 0.5769], ["O", 0.4646, 0.2352, 0.7157], ["O", 0.5988, 0.6805, 0.6967], ["O", 0.0283, 0.8425, 0.8009], ["O", 0.5112, 0.9733, 0.6246], ["Zr", 0.9276, 0.3785, 0.5407], ["Zr", 0.4658, 0.1017, 0.8508], ["Zr", 0.5954, 0.1152, 0.5711], ["O", 0.0233, 0.8353, 0.4966], ["O", 0.7992, 0.3988, 0.8898], ["O", 0.555, 0.4743, 0.758], ["O", 0.3756, 0.1002, 0.5449], ["Si", 0.3411, 0.1777, 0.5], ["Zr", 0.9621, 0.0659, 0.2853], ["O", 0.3626, 0.3315, 0.6054], ["Si", 0.6134, 0.9299, 0.5037], ["O", 0.578, 0.2269, 0.6289], ["O", 0.0449, 0.3425, 0.7626], ["O", 0.834, 0.759, 0.5671], ["O", 0.2241, 0.2903, 0.7063], ["Zr", 0.1859, 0.6262, 0.6147], ["O", 0.1927, 0.2538, 0.4342], ["O", 0.2678, 0.9599, 0.8463], ["Si", 0.6604, 0.5949, 0.7207], ["O", 0.7873, 0.376, 0.4138], ["Si", 0.8575, 0.2471, 0.3339], ["O", 0.2967, 0.397, 0.8085], ["Si", 0.2852, 0.1285, 0.2825], ["O", 0.2598, 0.7707, 0.4713], ["Si", 0.6016, 0.0038, 0.7615], ["Si", 0.5141, 0.4783, 0.4806], ["O", 0.7911, 0.129, 0.3768], ["Zr", 0.6433, 0.3434, 0.7503], ["O", 0.8667, 0.5729, 0.8174], ["Zr", 0.5595, 0.8116, 0.6605], ["Si", 0.6568, 0.6522, 0.3943], ["O", 0.2735, 0.0593, 0.4585], ["O", 0.515, 0.2605, 0.8094], ["O", 0.7284, 0.003, 0.4606], ["Zr", 0.9966, 0.4881, 0.4256], ["O", 0.5317, 0.5292, 0.4241], ["O", 0.7308, 0.2714, 0.5167], ["O", 0.9382, 0.0089, 0.5406], ["O", 0.5746, 0.1648, 0.402], ["O", 0.6204, 0.6267, 0.3359], ["O", 0.0867, 0.1545, 0.6266], ["O", 0.8449, 0.9086, 0.2346], ["O", 0.6207, 0.143, 0.7335], ["O", 0.3175, 0.0117, 0.2647], ["O", 0.2497, 0.8908, 0.7517], ["O", 0.7971, 0.3235, 0.7988], ["O", 0.6929, 0.9963, 0.5552], ["O", 0.5755, 0.5558, 0.2509], ["Si", 0.9277, 0.6954, 0.7772], ["O", 0.7585, 0.0435, 0.7632], ["Zr", 0.7657, 0.7244, 0.2771], ["Zr", 0.4595, 0.0678, 0.6784], ["O", 0.3492, 0.202, 0.8923], ["O", 0.8281, 0.9044, 0.3255], ["Si", 0.8819, 0.4454, 0.8379], ["Zr", 0.1585, 0.0658, 0.3997], ["O", 0.8027, 0.6644, 0.4041], ["O", 0.7372, 0.501, 0.5851], ["Zr", 0.164, 0.352, 0.3794], ["H", 0.2557, 0.9202, 0.2743], ["H", 0.5776, 0.5174, 0.2195], ["H", 0.8755, 0.898, 0.2028], ["H", 0.8875, 0.6284, 0.2234], ["H", 0.6633, 0.2222, 0.9097], ["H", 0.2547, 0.1419, 0.8848], ["H", 0.3697, 0.2904, 0.8806], ["H", 0.8331, 0.4654, 0.9155]]}, "definitions": "The barrier for holes is the channel's valence edge less the insulator's, and that for electrons is the insulator's conduction edge less the channel's. By our own rule, the glass's valence edge passes over one filled level for every 20 anions, which in oxides usually puts it 0.2 to 0.7 eV under the highest, and with nitrogen can put it further. Its conduction edge passes over up to as many empty levels that are spread over fewer than ten atoms.", "run_times": ["r²SCAN and HSE06 on the channel in our DFT code, 2 runs (3 to 12 atoms): 24 to 45 s each on 16 vCPUs (AMD EPYC, Intel Xeon).", "melt, quench and vibrations of the glass with PET-MAD, 6 runs (105 atoms): 1,181 to 1,304 s each on 4 vCPUs (Intel Xeon).", "r²SCAN relaxation of the glass in our DFT code, 6 runs (105 atoms): 92 to 478 s each on 16 vCPUs (AMD EPYC, Intel Xeon).", "levels of the glass in our DFT code, once with HSE06 and twice with dielectric-dependent PBE0, 6 runs (105 atoms): 206 to 408 s each on 16 vCPUs (AMD EPYC, Intel Xeon).", "melt and quench of the film with PET-MAD, 16 runs (138 atoms): 1,453 to 2,209 s each on 4 vCPUs (AMD EPYC, Intel Xeon).", "relaxation of the sheet on the film with PET-MAD and D3, 16 runs (174 atoms): 451 to 683 s each on 4 vCPUs (AMD EPYC).", "r²SCAN+rVV10 relaxation of the stack in our DFT code, 16 runs (174 atoms): 61 to 238 s each on 16 vCPUs (AMD EPYC, Intel Xeon)."]}